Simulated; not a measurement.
{"formula": "CaZrO3", "space_group": "Pnma", "property": "the elastic constants, and the bulk, shear and Young's moduli", "method": {"name": "small strains, starting from the crystal as relaxed in revPBE", "program": "our DFT code", "run_in": "revPBE", "as_run": ["Our DFT code strained the relaxed crystal, in revPBE."], "in_general": "The cell is strained slightly along each independent direction, its atoms are relaxed, and the elastic constants are read from the stresses, in the ground state's own method and magnetic order. The moduli are Hill's means for a dense polycrystal at 0 K. They say how a perfect crystal gives at first, and nothing of when it yields or breaks. Our DFT code, VASP or ABINIT gives the forces and stresses, and our own scripts fit the constants to them. Outside our DFT code they also relax the atoms, and they correct VASP's stress for its cutoff."}, "notes": ["Our DFT code strained the relaxed crystal, in revPBE."], "values": {"bulk_modulus_in_GPa": 142, "shear_modulus_in_GPa": 85, "Young's_modulus_in_GPa": 212}, "structure": {"cell": {"a": 5.834, "b": 8.123, "c": 5.654}, "sites": [["Ca", "4c", 0.0483, 0.25, 0.4874], ["Zr", "4a", 0, 0, 0], ["O", "4c", 0.4603, 0.25, 0.6049], ["O", "8d", 0.2012, 0.5556, 0.699]], "relaxed_in": "revPBE", "starting_structure": "a measured one from the Crystallography Open Database"}, "notes_on_the_results": {"notes": ["Elastic constants in GPa (atoms relaxed under strains of about 1%, x along a and y in the plane of a and b): C₁₁ = 271, C₁₂ = 78.5, C₁₃ = 98.2, C₂₂ = 259, C₂₃ = 77.3, C₃₃ = 242, C₄₄ = 78.2, C₅₅ = 87.8, C₆₆ = 85.4.", "A polycrystal, by Hill's mean: bulk modulus 142 GPa, shear modulus 84.5 GPa, Young's modulus 212 GPa, Poisson's ratio 0.25."]}, "run_times": {"this_calculation": ["Our DFT code, revPBE relaxation in a fixed cell for the elastic constants, 7 runs (20 atoms, 72 k-points): from 10 s to 28 s (both of those: 4 steps) on 16 vCPUs, summing to 1.8 min."]}}